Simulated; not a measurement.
{"formula": "CrO2", "space_group": "P4_2/mnm", "property": "relaxed structure and ground state", "method": {"name": "vdW-DF-cx", "program": "VASP 6.6.1", "in_general": "The crystal is relaxed with density functional theory in VASP, a plane-wave PAW code, using vdW-DF-cx, a nonlocal van der Waals functional, with spin. DFT starts from a learned potential's guess (PET-MAD or PET-OMat) where that lies near the starting structure, and from the starting structure too where the guess goes far. A few collinear magnetic orders are tried wherever a moment survives, and the relaxation keeps the starting symmetry unless such an order lowers it. All this is at 0 K, for perfectly ordered crystals, without zero-point energy, spin–orbit coupling or a Hubbard U. VASP gives the energies, forces and stresses, and our own optimiser moves the atoms and the cell, with the stress corrected for the finite cutoff.", "caveats": ["This functional's exchange is a GGA's, which makes a magnetic insulator's gap far too narrow, or closes it. In our test rev-vdW-DF2 gave NiCl₂ 1.0 eV, where HSE06 gave 4.2.", "The ground state's runs didn't search the filling of the open d or f shell, so a state of lower energy, perhaps with a gap, may have been missed."]}, "notes": ["This functional's exchange is a GGA's, which makes a magnetic insulator's gap far too narrow, or closes it. In our test rev-vdW-DF2 gave NiCl₂ 1.0 eV, where HSE06 gave 4.2."], "values": {"volume_Å3_per_atom": 9.36, "density_g_per_cm3": 4.97, "formation_energy_eV_per_atom": -2.025, "band_gap_eV": 0.0, "magnetic_order": "ferromagnetic", "net_spin_moment_μB_per_formula_unit": 2.0, "largest_atomic_spin_moment_μB": 1.73}, "structure": {"cell": {"a": 4.402, "c": 2.899}, "sites": [["Cr", "2a", 0, 0, 0], ["O", "4f", 0.3031, 0.3031, 0]], "relaxed_in": "vdW-DF-cx", "starting_structure": "a measured one from the Crystallography Open Database", "before_relaxation": {"space_group": "P4_2/mnm", "cell": {"a": 4.421, "c": 2.917}, "sites": [["Cr", "2a", 0, 0, 0], ["O", "4f", 0.301, 0.301, 0]]}}, "measured": ["Measured at an unlisted temperature: a = 4.421 Å and c = 2.917 Å (Baur and Khan, Acta Crystallographica B, 1971; COD 9007540). The relaxed volume is 1.5% smaller. In the measured cell, the relaxed fractional coordinates put every atom within 0.02 Å of its measured place."], "notes_on_the_results": {"notes": ["Relaxed CrO₂: space group P4_2/mnm, 6 atoms in the primitive cell, 9.36 Å³ per atom, 4.97 g/cm³", "Neighbours: Cr has 6 O (2 at 1.89 and 4 at 1.90 Å) [CrO₆ octahedron, angles 80 to 100°]. O has 3 Cr (1 at 1.89 and 2 at 1.90 Å). The shortest Cr–Cr distance is 2.90 Å.", "Formation energy: −2.025 eV per atom, from antiferromagnetic bcc Cr (space group Im-3m) and O₂ molecules.", "Magnetism: ferromagnetic, with a net moment of 2.00 μB per formula unit (μ₀M = 0.830 T). The moments within atomic spheres, whose radii are about 0.4 of each atom's shortest bond and so grow with it, are Cr 1.73, O −0.06 μB.", "This is the lowest state found from 16 collinear starts. On the structure relaxed from parallel spins, rougher runs with fewer k-points give the states these energies in meV per Cr, by the share of Cr–Cr pairs that are opposed: parallel, 0; none at 2.90 Å, 1/4 at 3.43 Å and half at 4.40 Å, +28; none at 2.90 Å, half at 3.43 Å and half at 4.40 Å, +53; half at 2.90 Å, 1/4 at 3.43 Å and none at 4.40 Å, +58; all at 2.90 Å, half at 3.43 Å and half at 4.40 Å, +131. With each relaxed and with the full k-points, the best other state lies 27 meV per Cr higher. The best other state turns over less often than the simplest orders do, as with two layers up and two down, or unevenly, as with one spin in four. The lowest of those simplest orders lies at +102 meV per Cr with the full k-points. The list leaves out further states, from +114 up.", "Band gap (vdW-DF-cx): none, so it is a metal. Its electrons could fill whole bands, but these overlap the next by at least 1.20 eV. The density of states at the Fermi level, averaged over about 0.1 eV, is 0.24 per eV per atom. Its spin polarisation is 100%, in favour of the majority spin. It is a half-metal: the minority spin has a gap of 1.60 eV, with the Fermi level 1.00 eV above the gap's lower edge."]}, "run_times": {"this_calculation": ["VASP, vdW-DF-cx single point, 22 runs: from 16 s (6 atoms, 72 k-points, spin-polarised, light settings) to 5.7 min (12 atoms, 400 k-points, spin-polarised) on 16 vCPUs, summing to 28 min.", "VASP, vdW-DF-cx single point, 5 runs (24 atoms, spin-polarised): from 2.0 min (72 k-points, light settings) to 8.5 min (256 k-points) on 32 vCPUs, summing to 23 min.", "The learned potential PET-OMat, finite-difference Hessian to precondition DFT's relaxation, 6 runs: from 10 s (6 atoms) to 14 s (24 atoms) on 4 vCPUs (AMD EPYC), summing to 75 s.", "VASP, vdW-DF-cx relaxation, 4 runs (spin-polarised): from 3.1 min (6 atoms, 320 k-points, 4 steps) to 24 min (12 atoms, 192 k-points, 6 steps) on 16 vCPUs, summing to 43 min.", "VASP, vdW-DF-cx relaxation, 2 runs (24 atoms, spin-polarised): 13 min (100 k-points, 5 steps) and 14 min (80 k-points, 4 steps) on 32 vCPUs (AMD EPYC).", "VASP, vdW-DF-cx single point with band energies (6 atoms, 1,024 k-points, bands at 244 k-points, spin-polarised): 2.4 min on 16 vCPUs (AMD EPYC).", "Together these used 46 vCPU-hours."]}}